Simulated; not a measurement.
{"formula": "La2O3", "space_group": "P-3m1", "property": "relaxed structure and ground state", "method": {"name": "MS2", "program": "VASP 6.6.1", "in_general": "The crystal is relaxed with density functional theory in VASP, a plane-wave PAW code, using MS2, a meta-GGA functional, with spin. DFT starts from a learned potential's guess (PET-MAD or PET-OMat) where that lies near the starting structure, and from the starting structure too where the guess goes far. A few collinear magnetic orders are tried wherever a moment survives, and the relaxation keeps the starting symmetry unless such an order lowers it. All this is at 0 K, for perfectly ordered crystals, without zero-point energy, spin–orbit coupling, a Hubbard U or long-range dispersion forces. VASP gives the energies, forces and stresses, and our own optimiser moves the atoms and the cell, with the stress corrected for the finite cutoff. In our tests, runs on one structure settled in states up to 0.17 eV per atom apart, and volumes were up to 8% too small."}, "structure": {"cell": {"a": 3.916, "c": 6.079}, "sites": [["La", "2d", "1/3", "2/3", 0.2466], ["O", "1a", 0, 0, 0], ["O", "2d", "1/3", "2/3", 0.6458]], "relaxed_in": "MS2", "starting_structure": "a calculated one from the Materials Project", "before_relaxation": {"space_group": "P-3m1", "cell": {"a": 3.931, "c": 6.112}, "sites": [["La", "2d", "1/3", "2/3", 0.2462], ["O", "1a", 0, 0, 0], ["O", "2d", "1/3", "2/3", 0.6459]]}}, "values": {"volume_Å3_per_atom": 16.15, "density_g_per_cm3": 6.7, "formation_energy_eV_per_atom": -3.5, "band_gap_eV": 4.0, "least_direct_gap_eV": 4.16, "magnetic_order": "none"}, "notes_on_the_results": {"notes": ["Relaxed La₂O₃: space group P-3m1, 5 atoms in the primitive cell, 16.15 Å³ per atom, 6.70 g/cm³", "Neighbours: La has 7 O (3 at 2.35, 1 at 2.43 and 3 at 2.71 Å). O1 has 6 La at 2.71 Å. O2 has 4 La (3 at 2.35 and 1 at 2.43 Å). The shortest La–La distance is 3.75 Å.", "Formation energy: −3.500 eV per atom, from double hcp La (space group P6_3/mmc) and O₂ molecules.", "Magnetism: no moments survive from a start with parallel spins.", "Band gap (MS2): 4.00 eV, indirect, from L to K. The least direct gap is 4.16 eV, at K."]}, "run_times": {"this_calculation": ["VASP, MS2 single point, 2 runs (5 atoms): 77 s (75 k-points, spin-polarised, light settings) and 87 s (288 k-points) on 4 vCPUs (AMD EPYC).", "The learned potential PET-OMat, finite-difference Hessian to precondition DFT's relaxation (5 atoms): 10 s on 4 vCPUs (AMD EPYC).", "VASP, MS2 relaxation (5 atoms, 75 k-points, 3 steps): 1.8 min on 4 vCPUs (AMD EPYC).", "VASP, MS2 single point with band energies (5 atoms, 144 k-points, bands at 156 k-points): 4.1 min on 4 vCPUs (AMD EPYC).", "Together these used 35 vCPU-minutes."]}}